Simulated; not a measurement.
{"formula": "ScAg", "space_group": "Pm-3m", "property": "core-level binding energy in X-ray photoemission", "of": {"line": "Sc 2p3/2"}, "method": {"name": "HSE06 without the valence electrons' spin–orbit coupling, with a core electron lifted to the Fermi level on one atom in a supercell of 32 atoms, and the valence electrons relaxed (ΔSCF)", "program": "dft", "known_error": "In our tests without moments, this calculation in HSE06 missed 25 measured lines of B to Ti by 0.45 eV on average, mostly on the low side."}, "notes": ["The energies are the calculation's own, with no measured line to set their scale. In the supercell, the DFT code's search for a lower state of the electrons was off. Satellites, vibrations and surfaces are left out."], "structure": {"cell": {"a": 3.415}, "sites": [["Sc", "1a", 0, 0, 0], ["Ag", "1b", 0.5, 0.5, 0.5]], "relaxed_in": "r²SCAN", "starting_structure": "a measured one from the Crystallography Open Database"}, "values": {"binding_energy_from_the_fermi_level_eV": 398.0, "counted_from": "the Fermi level"}, "ground_state": {"method": "r²SCAN", "program": "dft", "energy_above_hull_meV_per_atom": 0, "magnetic_order": "none"}, "run_times": {"this_property": ["HSE06 single point (2 atoms, 1,024 k-points): 11 s on 16 vCPUs (AMD EPYC).", "HSE06 ΔSCF core-level binding energy from a ground state and a spin-polarised core-hole run (32 atoms, 4×4×4 k-mesh): 16 min on 32 vCPUs (AMD EPYC).", "r²SCAN single point (2 atoms, 1,024 k-points): 4 s on 4 vCPUs (Intel Xeon).", "r²SCAN ΔSCF core-level binding energy from a ground state and a spin-polarised core-hole run, with its final state rejected (32 atoms, 4×4×4 k-mesh): 61 s on 16 vCPUs (AMD EPYC).", "Together these used 8.8 vCPU-hours."]}}